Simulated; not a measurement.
{"formula": "Sr2YNi9", "space_group": "R-3m", "property": "magnetocrystalline anisotropy and orbital moments", "method": {"name": "r²SCAN with spin–orbit coupling, in the projected form, by second variation, summed by tetrahedra, without the spins' canting", "program": "dft", "known_error": "On 20 ferromagnetic metals in our tests, given their measured structures and orders, it had the measured easy direction for 16 and the anisotropy constant within a factor of two for 10, but another order can reverse its sign. r²SCAN has no unique form for spins that can tilt. On 60 random magnets with small cells, in the DFT code but with smearing, older PAW data and coarser k-meshes, the spin–orbit part in its multicollinear form, which we trust less, differed from the projected form's by a median of 21%, and had the other sign for 6."}, "notes": ["These values belong to the calculated collinear order, which may well not be the real one, and another order would have others.", "The anisotropy is for 0 K, and includes the dipolar energy. We haven't tested the orbital moments against measurements.", "An element's sites are numbered as they come in the structure.", "The remaining notes are on the crystal's structure and ground state.", "r²SCAN can give a metal moments that are too large, or that the real one lacks, and can choose the wrong order."], "caution": "The crystal's structure or ground state is in some doubt; see the notes after the results.", "values": {"anisotropy_constant_MJ_per_m3": 0.1, "anisotropy_energy_meV_per_magnetic_atom": 0.015, "easy_axis": "c", "direction_is_clear_of_the_k_point_error": true, "spin_magnetisation_T": 0.17, "orbital_moments_μB": {"spins along c": {"Y": -0.004, "Ni1": 0.013, "Ni2": 0.023, "Ni3": 0.03}, "spins along a": {"Y": -0.004, "Ni1": 0.011, "Ni2": 0.028, "Ni3": 0.03}}}, "structure": {"cell": {"a": 4.985, "c": 24.922}, "sites": [["Sr", "6c", 0, 0, 0.1403], ["Y", "3a", 0, 0, 0], ["Ni", "3b", 0, 0, 0.5], ["Ni", "6c", 0, 0, 0.3322], ["Ni", "18h", 0.1648, 0.8352, 0.4102]], "relaxed_in": "r²SCAN", "starting_structure": "a calculated one from the Alexandria database"}, "ground_state": {"method": "r²SCAN", "program": "dft", "energy_above_hull_meV_per_atom": 84, "magnetic_order": "ferromagnetic", "kind_of_order_is_decided_in_this_method": false}, "notes_on_the_results": {"notes": ["Spin–orbit coupling is added to the collinear state by second variation. In r²SCAN the spin moments within atomic spheres are Sr −0.04, Y −0.07, Ni1 0.15, Ni2 0.42, Ni3 0.40 μB.", "The easy axis is c. Spins at right angles to it, along a, cost 0.0145 meV per magnetic atom more, so K = 0.104 MJ/m³, to within about 0.015 from the k-points and how they are summed.", "In meV per magnetic atom, the energy along a less that along c is made of +0.0121 from spin–orbit coupling in second variation with smearing, +0.0023 from removing the smearing and +0.0001 from the dipolar fields between the atoms (without a sample's shape). Half the change in each element's spin–orbit energy is Sr +0.0000, Y +0.0004, Ni +0.0119. That splits what two elements cause together equally between them, and would add up to the first part if second order were exact.", "Orbital moments are means over a site's atoms, projected on orthogonalised (Löwdin) atomic orbitals, in second variation, and positive where parallel to the atom's spin.", "The anisotropy field 2|K|/M would be 1.58 T and the hardness 2.18, but no field, magnetic hardness or energy product is given as a value where μ₀M is under 0.2 T.", "The dipolar part is summed over the spin density of the run without spin–orbit coupling. It leaves out each atom's field on itself, taking an atom to be all the points that lie nearest to it.", "In its projected form, r²SCAN sees the spin density only along the direction that is being tested, so a tilt of the spins away from that direction has no exchange field. Symmetry lets the spins cant when they lie along some of these directions. The projected form leaves out the energy of that canting, which can exceed the whole anisotropy, and reverse its sign.", "The finest k-mesh has 2,048 points. The directions' energies are summed on it by tetrahedra, which have no smearing but converge more slowly with the k-mesh. The density, the spin and orbital moments and the elements' shares have a Gaussian smearing of 0.1 eV. The PAW data and the cutoff, of 528 eV, are the defaults of the DFT code.", "The remaining notes are on the crystal's structure and ground state.", "The magnetic order is undecided, since the lowest states are too close to rank with confidence."]}, "run_times": {"this_property": ["r²SCAN single point (12 atoms, 256 k-points, spin-polarised): 43 s on 4 vCPUs (Intel Xeon).", "NumPy and SciPy, dipolar sum over the spin density: 9 s on 4 vCPUs (Intel Xeon).", "r²SCAN single point with force-theorem magnetic anisotropy, continued from the converged state (12 atoms, 256 k-points, 2,048-point k-mesh for the non-self-consistent bands, spin-polarised): 9.8 min on 4 vCPUs (Intel Xeon).", "Together these used 43 vCPU-minutes."]}}